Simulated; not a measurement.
{"series": "The ions of RuX3, in the gas", "what_changes": "the ligand X", "about": "These values are gathered from the members' own records, and the series may have further members that aren't given here. A pair of members is compared in the methods that have both. The methods disagree on it if two put it in opposite orders, each by more than any stated margin, and it's otherwise too close to tell if one is within that margin. Signs are counted likewise. A percentage is null where the mean size is within the margin. Agreement between methods doesn't show that they're right.", "quantities": [{"quantity": "the vertical ionisation energy, in eV", "methods_and_checks": ["Single points in PySCF, in a triple-zeta basis with diffuse functions (quadruple zeta for CCSD(T)), on ωB97X-D3(BJ) structures, with a shared spin–orbit shift and, unless the value is vertical, zero-point energy. A member may never have been made. The check that follows covers only the members that are marked as within it. On 24 measured vertical ionisation energies of transition metals' compounds (d⁰ and d¹⁰ halides and oxides, metallocenes and two carbonyls), ωB97M-V is off by a mean of 0.22 eV (2.3%), which passes the limit of 5% that was set beforehand, as do its trends."], "members": [{"member": "RuH3 (X = H)", "ωB97M-V": 8.92, "PBE0-D3(BJ)": 8.84, "r²SCAN-D4": 8.85, "B2GP-PLYP-D3(BJ)": 8.89, "CCSD(T)": 8.86}, {"member": "RuMe3 (X = Me)", "ωB97M-V": 7.55, "PBE0-D3(BJ)": 7.37, "r²SCAN-D4": 7.29, "B2GP-PLYP-D3(BJ)": 7.48, "CCSD(T)": 7.49}, {"member": "RuF3 (X = F)", "ωB97M-V": 11.12, "PBE0-D3(BJ)": 10.87, "r²SCAN-D4": 10.43, "B2GP-PLYP-D3(BJ)": 10.84, "CCSD(T)": 10.9}, {"member": "RuCl3 (X = Cl)", "ωB97M-V": 9.9, "PBE0-D3(BJ)": 9.58, "r²SCAN-D4": 9.35, "B2GP-PLYP-D3(BJ)": 9.52, "CCSD(T)": 9.67}, {"member": "RuBr3 (X = Br)", "ωB97M-V": 9.4, "PBE0-D3(BJ)": 9.04, "r²SCAN-D4": 8.84, "B2GP-PLYP-D3(BJ)": 8.94, "CCSD(T)": 9.13}, {"member": "RuI3 (X = I)", "ωB97M-V": 8.68, "PBE0-D3(BJ)": 8.3, "r²SCAN-D4": 8.12, "B2GP-PLYP-D3(BJ)": 8.09, "CCSD(T)": 8.35}, {"member": "Ru(NH2)3 (X = NH2, amido)", "ωB97M-V": 8.01, "PBE0-D3(BJ)": 7.76, "r²SCAN-D4": 7.58, "B2GP-PLYP-D3(BJ)": 7.76, "CCSD(T)": 7.83}, {"member": "Ru(NMe2)3 (X = NMe2, dimethylamido)", "note": "In ωB97M-V, Ru(NMe2)3⁺ at the neutral's structure is a mixture of spins (⟨S²⟩ is 1.13, against 0.00 for a pure singlet), and no energy is corrected for that.", "ωB97M-V": 7.12, "PBE0-D3(BJ)": 6.83, "r²SCAN-D4": 6.67, "B2GP-PLYP-D3(BJ)": 7.13}, {"member": "Ru(OH)3 (X = OH, hydroxo)", "ωB97M-V": 8.93, "PBE0-D3(BJ)": 8.68, "r²SCAN-D4": 8.36, "B2GP-PLYP-D3(BJ)": 8.62, "CCSD(T)": 8.72}, {"member": "Ru(OMe)3 (X = OMe, methoxo)", "ωB97M-V": 8.08, "PBE0-D3(BJ)": 7.76, "r²SCAN-D4": 7.44, "B2GP-PLYP-D3(BJ)": 7.64, "CCSD(T)": 7.82}, {"member": "Ru(O2CH)3 (X = O2CH, formato)", "note": "ωB97M-V lies 0.33 eV outside the other functionals' range for this value, so the main value is unsure. In smaller compounds of transition metals where it did so, CCSD(T) usually lay towards the others.", "ωB97M-V": 9.38, "PBE0-D3(BJ)": 9.02, "r²SCAN-D4": 8.7, "B2GP-PLYP-D3(BJ)": 9.05}, {"member": "Ru(OAc)3 (X = OAc, acetato)", "note": "ωB97M-V lies 0.34 eV outside the other functionals' range for this value, so the main value is unsure. In smaller compounds of transition metals where it did so, CCSD(T) usually lay towards the others.", "ωB97M-V": 8.57, "PBE0-D3(BJ)": 8.18, "r²SCAN-D4": 7.82, "B2GP-PLYP-D3(BJ)": 8.22}, {"member": "Ru(acac)3 (X = acac, acetylacetonato)", "ωB97M-V": 6.92, "PBE0-D3(BJ)": 6.54, "r²SCAN-D4": 6.24, "B2GP-PLYP-D3(BJ)": 6.63}], "agreement": {"margin": 0.05, "all methods": {"on_each_member's_sign": {"agree": 13, "disagree": 0}, "on_each_pair's_order": {"agree": 72, "disagree": 4, "too_close_to_tell": 2}}, "PBE0-D3(BJ) against ωB97M-V": {"on_each_member's_sign": {"agree": 13, "disagree": 0}, "on_each_pair's_order": {"agree": 75, "disagree": 0, "too_close_to_tell": 3}, "mean_difference": -0.293, "mean_absolute_difference_as_percent_of_the_mean_size": 3.4, "mean_absolute_difference_in_changes_between_members_as_percent_of_their_mean_size": 7.5}, "r²SCAN-D4 against ωB97M-V": {"on_each_member's_sign": {"agree": 13, "disagree": 0}, "on_each_pair's_order": {"agree": 73, "disagree": 2, "too_close_to_tell": 3}, "mean_difference": -0.53, "mean_absolute_difference_as_percent_of_the_mean_size": 6.1, "mean_absolute_difference_in_changes_between_members_as_percent_of_their_mean_size": 15.4}, "B2GP-PLYP-D3(BJ) against ωB97M-V": {"on_each_member's_sign": {"agree": 13, "disagree": 0}, "on_each_pair's_order": {"agree": 73, "disagree": 2, "too_close_to_tell": 3}, "mean_difference": -0.29, "mean_absolute_difference_as_percent_of_the_mean_size": 3.4, "mean_absolute_difference_in_changes_between_members_as_percent_of_their_mean_size": 14.8}, "CCSD(T) against ωB97M-V": {"on_each_member's_sign": {"agree": 9, "disagree": 0}, "on_each_pair's_order": {"agree": 34, "disagree": 0, "too_close_to_tell": 2}, "mean_difference": -0.202, "mean_absolute_difference_as_percent_of_the_mean_size": 2.3, "mean_absolute_difference_in_changes_between_members_as_percent_of_their_mean_size": 8.3}}}, {"quantity": "the adiabatic ionisation energy, in eV", "methods_and_checks": ["Single points in PySCF, in a triple-zeta basis with diffuse functions (quadruple zeta for CCSD(T)), on ωB97X-D3(BJ) structures, with a shared spin–orbit shift and, unless the value is vertical, zero-point energy. A member may never have been made. Each ion has the lowest form that any start reached. Other isomers weren't searched for, and may lie lower. The check that follows covers only the members that are marked as within it. On 23 measured adiabatic ionisation energies of transition metals' compounds (small oxides, carbonyls, Cp compounds and three monofluorides), ωB97M-V is off by a mean of 0.22 eV (2.9%), which passes the limit of 5% that was set beforehand, as do its trends."], "members": [{"member": "RuH3 (X = H)", "note": "RuH3⁺ has 1 new H–H contact at a bonding distance (0.88 Å). So this value isn't comparable with an intact ion's.", "ωB97M-V": 7.67, "PBE0-D3(BJ)": 7.73, "r²SCAN-D4": 7.98, "B2GP-PLYP-D3(BJ)": 7.74, "CCSD(T)": 7.8}, {"member": "RuMe3 (X = Me)", "ωB97M-V": 7.41, "PBE0-D3(BJ)": 7.27, "r²SCAN-D4": 7.19, "B2GP-PLYP-D3(BJ)": 7.32, "CCSD(T)": 7.37}, {"member": "RuF3 (X = F)", "note": "The methods disagree on the spin of RuF3⁺: the quintet is lower in PBE0-D3(BJ) and r²SCAN-D4, by up to 0.10 eV. The relaxed RuF3⁺ is taken as the triplet in every method.", "ωB97M-V": 10.71, "PBE0-D3(BJ)": 10.6, "r²SCAN-D4": 10.34, "B2GP-PLYP-D3(BJ)": 10.59, "CCSD(T)": 10.69}, {"member": "RuCl3 (X = Cl)", "ωB97M-V": 9.7, "PBE0-D3(BJ)": 9.48, "r²SCAN-D4": 9.25, "B2GP-PLYP-D3(BJ)": 9.3, "CCSD(T)": 9.51}, {"member": "RuBr3 (X = Br)", "note": "The methods disagree on the spin of RuBr3⁺: the quintet is lower in PBE0-D3(BJ), by up to 0.02 eV. The relaxed RuBr3⁺ is taken as the triplet in every method.", "ωB97M-V": 9.3, "PBE0-D3(BJ)": 9.06, "r²SCAN-D4": 8.86, "B2GP-PLYP-D3(BJ)": 8.83, "CCSD(T)": 9.1}, {"member": "RuI3 (X = I)", "note": "The methods disagree on the spin of RuI3⁺: the triplet is lower in ωB97M-V, by up to 0.07 eV. The relaxed RuI3⁺ is taken as the quintet in every method.", "ωB97M-V": 8.71, "PBE0-D3(BJ)": 8.34, "r²SCAN-D4": 8.18, "B2GP-PLYP-D3(BJ)": 8.1, "CCSD(T)": 8.41}, {"member": "Ru(NH2)3 (X = NH2, amido)", "note": "The methods disagree on the spin of Ru(NH2)3⁺: the triplet is lower in PBE0-D3(BJ) and r²SCAN-D4, by up to 0.06 eV. The relaxed Ru(NH2)3⁺ is taken as the singlet in every method.", "ωB97M-V": 7.64, "PBE0-D3(BJ)": 7.56, "r²SCAN-D4": 7.37, "B2GP-PLYP-D3(BJ)": 7.33, "CCSD(T)": 7.41}, {"member": "Ru(NMe2)3 (X = NMe2, dimethylamido)", "ωB97M-V": 6.46, "PBE0-D3(BJ)": 6.33, "r²SCAN-D4": 6.08, "B2GP-PLYP-D3(BJ)": 5.93}, {"member": "Ru(OH)3 (X = OH, hydroxo)", "ωB97M-V": 8.6, "PBE0-D3(BJ)": 8.39, "r²SCAN-D4": 8.15, "B2GP-PLYP-D3(BJ)": 8.39, "CCSD(T)": 8.5}, {"member": "Ru(OMe)3 (X = OMe, methoxo)", "ωB97M-V": 7.75, "PBE0-D3(BJ)": 7.49, "r²SCAN-D4": 7.22, "B2GP-PLYP-D3(BJ)": 7.36, "CCSD(T)": 7.55}, {"member": "Ru(O2CH)3 (X = O2CH, formato)", "ωB97M-V": 9.12, "PBE0-D3(BJ)": 8.81, "r²SCAN-D4": 8.54, "B2GP-PLYP-D3(BJ)": 8.85}, {"member": "Ru(OAc)3 (X = OAc, acetato)", "ωB97M-V": 8.25, "PBE0-D3(BJ)": 7.89, "r²SCAN-D4": 7.6, "B2GP-PLYP-D3(BJ)": 7.96}, {"member": "Ru(acac)3 (X = acac, acetylacetonato)", "ωB97M-V": 6.69, "PBE0-D3(BJ)": 6.34, "r²SCAN-D4": 6.09, "B2GP-PLYP-D3(BJ)": 6.41}], "agreement": {"margin": 0.05, "all methods": {"on_each_member's_sign": {"agree": 13, "disagree": 0}, "on_each_pair's_order": {"agree": 69, "disagree": 4, "too_close_to_tell": 5}}, "PBE0-D3(BJ) against ωB97M-V": {"on_each_member's_sign": {"agree": 13, "disagree": 0}, "on_each_pair's_order": {"agree": 73, "disagree": 2, "too_close_to_tell": 3}, "mean_difference": -0.209, "mean_absolute_difference_as_percent_of_the_mean_size": 2.6, "mean_absolute_difference_in_changes_between_members_as_percent_of_their_mean_size": 10.4}, "r²SCAN-D4 against ωB97M-V": {"on_each_member's_sign": {"agree": 13, "disagree": 0}, "on_each_pair's_order": {"agree": 71, "disagree": 3, "too_close_to_tell": 4}, "mean_difference": -0.397, "mean_absolute_difference_as_percent_of_the_mean_size": 5.4, "mean_absolute_difference_in_changes_between_members_as_percent_of_their_mean_size": 17.5}, "B2GP-PLYP-D3(BJ) against ωB97M-V": {"on_each_member's_sign": {"agree": 13, "disagree": 0}, "on_each_pair's_order": {"agree": 71, "disagree": 2, "too_close_to_tell": 5}, "mean_difference": -0.3, "mean_absolute_difference_as_percent_of_the_mean_size": 3.7, "mean_absolute_difference_in_changes_between_members_as_percent_of_their_mean_size": 15.4}, "CCSD(T) against ωB97M-V": {"on_each_member's_sign": {"agree": 9, "disagree": 0}, "on_each_pair's_order": {"agree": 32, "disagree": 2, "too_close_to_tell": 2}, "mean_difference": -0.128, "mean_absolute_difference_as_percent_of_the_mean_size": 1.8, "mean_absolute_difference_in_changes_between_members_as_percent_of_their_mean_size": 11.7}}}, {"quantity": "the adiabatic electron affinity, in eV", "methods_and_checks": ["Single points in PySCF, in a triple-zeta basis with diffuse functions (quadruple zeta for CCSD(T)), on ωB97X-D3(BJ) structures, with a shared spin–orbit shift and, unless the value is vertical, zero-point energy. A member may never have been made. Each ion has the lowest form that any start reached. Other isomers weren't searched for, and may lie lower. The check that follows covers only the members that are marked as within it. On 36 measured adiabatic electron affinities of transition metals' compounds (mostly oxides and carbonyls, with only two halides), ωB97M-V is off by a mean of 0.20 eV (9.8%), which passes the limit of 12% that was set beforehand, as do its trends."], "members": [{"member": "RuH3 (X = H)", "note": "The triplet of RuH3⁻ lies too close to its singlet to be sure of its spin.", "ωB97M-V": 1.04, "PBE0-D3(BJ)": 0.93, "r²SCAN-D4": 1.0, "B2GP-PLYP-D3(BJ)": 1.0, "CCSD(T)": 1.1}, {"member": "RuMe3 (X = Me)", "ωB97M-V": 0.88, "PBE0-D3(BJ)": 0.76, "r²SCAN-D4": 0.81, "B2GP-PLYP-D3(BJ)": 0.9, "CCSD(T)": 1.02}, {"member": "RuF3 (X = F)", "ωB97M-V": 2.99, "PBE0-D3(BJ)": 2.79, "r²SCAN-D4": 2.67, "B2GP-PLYP-D3(BJ)": 3.02, "CCSD(T)": 3.11}, {"member": "RuCl3 (X = Cl)", "ωB97M-V": 3.87, "PBE0-D3(BJ)": 3.59, "r²SCAN-D4": 3.38, "B2GP-PLYP-D3(BJ)": 3.66, "CCSD(T)": 3.82}, {"member": "RuBr3 (X = Br)", "ωB97M-V": 3.95, "PBE0-D3(BJ)": 3.65, "r²SCAN-D4": 3.44, "B2GP-PLYP-D3(BJ)": 3.66, "CCSD(T)": 3.86}, {"member": "RuI3 (X = I)", "ωB97M-V": 3.98, "PBE0-D3(BJ)": 3.64, "r²SCAN-D4": 3.45, "B2GP-PLYP-D3(BJ)": 3.56, "CCSD(T)": 3.75}, {"member": "Ru(NH2)3 (X = NH2, amido)", "ωB97M-V": 0.65, "PBE0-D3(BJ)": 0.57, "r²SCAN-D4": 0.61, "B2GP-PLYP-D3(BJ)": 0.83, "CCSD(T)": 0.89}, {"member": "Ru(NMe2)3 (X = NMe2, dimethylamido)", "ωB97M-V": 0.62, "PBE0-D3(BJ)": 0.54, "r²SCAN-D4": 0.58, "B2GP-PLYP-D3(BJ)": 0.67}, {"member": "Ru(OH)3 (X = OH, hydroxo)", "note": "The triplet of Ru(OH)3⁻ lies too close to its singlet to be sure of its spin.", "ωB97M-V": 1.37, "PBE0-D3(BJ)": 1.25, "r²SCAN-D4": 1.23, "B2GP-PLYP-D3(BJ)": 1.44, "CCSD(T)": 1.55}, {"member": "Ru(OMe)3 (X = OMe, methoxo)", "note": "The singlet of Ru(OMe)3⁻ lies too close to its triplet to be sure of its spin.", "ωB97M-V": 1.36, "PBE0-D3(BJ)": 1.18, "r²SCAN-D4": 1.11, "B2GP-PLYP-D3(BJ)": 1.13, "CCSD(T)": 1.3}, {"member": "Ru(O2CH)3 (X = O2CH, formato)", "ωB97M-V": 2.42, "PBE0-D3(BJ)": 2.09, "r²SCAN-D4": 1.97, "B2GP-PLYP-D3(BJ)": 2.25}, {"member": "Ru(OAc)3 (X = OAc, acetato)", "ωB97M-V": 1.98, "PBE0-D3(BJ)": 1.64, "r²SCAN-D4": 1.52, "B2GP-PLYP-D3(BJ)": 1.8}, {"member": "Ru(acac)3 (X = acac, acetylacetonato)", "ωB97M-V": 1.68, "PBE0-D3(BJ)": 1.55, "r²SCAN-D4": 1.57, "B2GP-PLYP-D3(BJ)": 1.64}], "agreement": {"margin": 0.05, "all methods": {"on_each_member's_sign": {"agree": 13, "disagree": 0}, "on_each_pair's_order": {"agree": 72, "disagree": 1, "too_close_to_tell": 5}}, "PBE0-D3(BJ) against ωB97M-V": {"on_each_member's_sign": {"agree": 13, "disagree": 0}, "on_each_pair's_order": {"agree": 74, "disagree": 0, "too_close_to_tell": 4}, "mean_difference": -0.201, "mean_absolute_difference_as_percent_of_the_mean_size": 9.7, "mean_absolute_difference_in_changes_between_members_as_percent_of_their_mean_size": 8.2}, "r²SCAN-D4 against ωB97M-V": {"on_each_member's_sign": {"agree": 13, "disagree": 0}, "on_each_pair's_order": {"agree": 74, "disagree": 0, "too_close_to_tell": 4}, "mean_difference": -0.265, "mean_absolute_difference_as_percent_of_the_mean_size": 12.9, "mean_absolute_difference_in_changes_between_members_as_percent_of_their_mean_size": 15.9}, "B2GP-PLYP-D3(BJ) against ωB97M-V": {"on_each_member's_sign": {"agree": 13, "disagree": 0}, "on_each_pair's_order": {"agree": 73, "disagree": 1, "too_close_to_tell": 4}, "mean_difference": -0.0946, "mean_absolute_difference_as_percent_of_the_mean_size": 7.2, "mean_absolute_difference_in_changes_between_members_as_percent_of_their_mean_size": 13.6}, "CCSD(T) against ωB97M-V": {"on_each_member's_sign": {"agree": 9, "disagree": 0}, "on_each_pair's_order": {"agree": 32, "disagree": 1, "too_close_to_tell": 3}, "mean_difference": 0.0344, "mean_absolute_difference_as_percent_of_the_mean_size": 5.8, "mean_absolute_difference_in_changes_between_members_as_percent_of_their_mean_size": 10.9}}}, {"quantity": "the peak of the total cross section for ionisation by electrons, in Å²", "methods_and_checks": ["The binary-encounter-Bethe (BEB) model, on PySCF's Hartree–Fock orbitals with its threshold moved to DFT's ionisation energy, or on G₀W₀'s levels from ωB97X-D3(BJ). Both have core potentials beyond Ne. On 1 measured peak cross section of a transition metal's compound, BEB on Hartree–Fock's levels is off by 0.30 Å² (2.0%), but that is too few to judge."], "members": [{"member": "RuH3 (X = H)", "BEB on Hartree–Fock's levels": 7.29, "BEB on G₀W₀'s levels": 8.27}, {"member": "RuMe3 (X = Me)", "BEB on Hartree–Fock's levels": 15.5, "BEB on G₀W₀'s levels": 18.0}, {"member": "RuF3 (X = F)", "BEB on Hartree–Fock's levels": 6.84, "BEB on G₀W₀'s levels": 8.69}, {"member": "RuCl3 (X = Cl)", "BEB on Hartree–Fock's levels": 12.9, "BEB on G₀W₀'s levels": 15.4}, {"member": "RuBr3 (X = Br)", "BEB on Hartree–Fock's levels": 15.4, "BEB on G₀W₀'s levels": 18.2}, {"member": "RuI3 (X = I)", "BEB on Hartree–Fock's levels": 19.3, "BEB on G₀W₀'s levels": 22.3}, {"member": "Ru(NH2)3 (X = NH2, amido)", "BEB on Hartree–Fock's levels": 13.7, "BEB on G₀W₀'s levels": 16.5}, {"member": "Ru(NMe2)3 (X = NMe2, dimethylamido)", "BEB on Hartree–Fock's levels": 28.6, "BEB on G₀W₀'s levels": 35.0}, {"member": "Ru(OH)3 (X = OH, hydroxo)", "BEB on Hartree–Fock's levels": 10.1, "BEB on G₀W₀'s levels": 12.5}, {"member": "Ru(OMe)3 (X = OMe, methoxo)", "BEB on Hartree–Fock's levels": 17.3, "BEB on G₀W₀'s levels": 21.5}, {"member": "Ru(O2CH)3 (X = O2CH, formato)", "BEB on Hartree–Fock's levels": 17.0, "BEB on G₀W₀'s levels": 20.8}, {"member": "Ru(OAc)3 (X = OAc, acetato)", "BEB on Hartree–Fock's levels": 24.5, "BEB on G₀W₀'s levels": 29.8}, {"member": "Ru(acac)3 (X = acac, acetylacetonato)", "BEB on Hartree–Fock's levels": 46.4, "BEB on G₀W₀'s levels": 56.6}], "agreement": {"BEB on G₀W₀'s levels against BEB on Hartree–Fock's levels": {"on_each_member's_sign": {"agree": 13, "disagree": 0}, "on_each_pair's_order": {"agree": 76, "disagree": 2}, "mean_difference": 3.75, "mean_absolute_difference_as_percent_of_the_mean_size": 20.8, "mean_absolute_difference_in_changes_between_members_as_percent_of_their_mean_size": 22.7}}}, {"quantity": "the mean static electronic polarisability, in Å³", "methods_and_checks": ["ωB97M-V without its VV10 term, in PySCF, with all electrons in x2c-TZVPPall and diffuse functions. The polarisability is the electronic part alone, from the dipole in small static fields. The check that follows covers only the members that are marked as within it. On 16 measured polarisabilities (of hydrides, halides, three metallocenes and OsO4), ωB97M-V is off by a mean of 0.31 Å³ (3.6%), which passes the limit of 6% that was set beforehand, as do its trends."], "members": [{"member": "RuH3 (X = H)", "ωB97M-V": 6.18}, {"member": "RuMe3 (X = Me)", "ωB97M-V": 12.8}, {"member": "RuF3 (X = F)", "ωB97M-V": 5.25}, {"member": "RuCl3 (X = Cl)", "ωB97M-V": 12.8}, {"member": "RuBr3 (X = Br)", "ωB97M-V": 16.8}, {"member": "RuI3 (X = I)", "ωB97M-V": 23.9}, {"member": "Ru(NH2)3 (X = NH2, amido)", "ωB97M-V": 10.5}, {"member": "Ru(NMe2)3 (X = NMe2, dimethylamido)", "ωB97M-V": 23.3}, {"member": "Ru(OH)3 (X = OH, hydroxo)", "ωB97M-V": 7.71}, {"member": "Ru(OMe)3 (X = OMe, methoxo)", "ωB97M-V": 14.2}, {"member": "Ru(O2CH)3 (X = O2CH, formato)", "ωB97M-V": 12.8}, {"member": "Ru(OAc)3 (X = OAc, acetato)", "ωB97M-V": 18.9}, {"member": "Ru(acac)3 (X = acac, acetylacetonato)", "ωB97M-V": 37.7}]}]}